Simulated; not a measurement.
{"formula": "In0.75Mo0.25P", "space_group": "F-43m", "property": "random alloy", "of": {"alloy": "In1-xMoxP", "x": 0.25}, "method": {"name": "r²SCAN+rVV10 on a special quasirandom cell of 64 atoms, at 0 K and without the entropy of mixing", "program": "The DFT code, and icet 4.0 for the arrangement", "known_error": "We have no test on such alloys, and in our tests on eight alloys of two metals, the mixing energy missed the measured or fitted one by 17 meV per atom on average, and by 48 in Cu–Au."}, "notes": ["Those differ slightly, which adds to the error of any difference between the runs, and can by itself fail a check.", "The cell's spins were started in the antiferromagnetic order that was found for MoP. No other start was tried, so a lower state may exist, and a real alloy's spins may be disordered. The mixing energy is taken from each end member's own lowest state, which for InP has no moments.", "In our tests on metals, r²SCAN made strong magnets' moments 14% too large on average, and gave moments to many that have no magnetic order, which can also shift a mixing energy.", "Without a U, r²SCAN's gap in a compound with moments on an open d shell can be several times too narrow, or missing.", "The distances are means over each shared site's 4 nearest atoms.", "The formation energy is relative to bcc Mo, fcc In and black P (measured enthalpies usually start from red P or else from white P, which lies higher)."], "caution": "Some of these results are doubtful; see the notes after them.", "structure": {"cell": {"a": 5.788}, "sites": [[{"In": 0.75, "Mo": 0.25}, "4a", 0, 0, 0], ["P", "4c", 0.25, 0.25, 0.25]], "relaxed_in": "r²SCAN+rVV10", "starting_structure": "one between the relaxed InP and MoP, both begun in the structure of InP, which is a measured one from the Crystallography Open Database"}, "values": {"mixing_energy_meV_per_atom": 92.6, "interaction_parameter_eV_per_shared_site": 0.988, "formation_energy_eV_per_atom": -0.128, "net_spin_moment_μB_per_atom": null, "mean_sizes_of_spin_moments_in_atomic_spheres_μB": {"Mo": 1.17}, "density_g_per_cm3": 4.83, "volume_Å3_per_atom": 24.24, "volume_above_vegards_law_percent": 0.9, "mean_nearest_neighbour_distances_Å": {"In–P": 2.55, "Mo–P": 2.39}}, "ground_state": {"method": "r²SCAN+rVV10", "program": "dft", "energy_above_hull_meV_per_atom": 318}, "notes_on_the_results": {"notes": ["The cell has no gap in r²SCAN+rVV10, so HSE06 wasn't run.", "By a learned potential, MoP would distort in this structure and gain 480 meV per atom. Its energy and volume leave that out, while the alloy's cell was free to distort, so the mixing energy may be too low, and the departure from Vegard's law may be the distortion's.", "Among measured and predicted phases the hull is of InP (F-43m) and MoP (P-6m2), and lies 225 meV per atom below the end members in this structure, from which the mixing energy is taken.", "The mixing energy takes the end members on the cell's own k-points, and would be 92.2 meV per atom with them on their usual meshes. In our tests on small cells of metals, the k-points left errors of up to 4 meV per atom in the mixing energy.", "The cell's net moment of 0.18 μB per atom doesn't count as a value, since it depends on how this one arrangement shares the atoms between the two directions of spin.", "The structure is the supercell's average, in InP's symmetry, and the atoms lie up to 0.35 Å from its sites. A learned potential took the relaxation's first steps, and DFT finished it."]}, "run_times": {"this_property": ["r²SCAN+rVV10 single point, 16 runs: from 4 s (2 atoms, 9×9×9 k-mesh) to 25 s (2 atoms, 2,304 k-points) on 4 vCPUs, summing to 2.7 min.", "r²SCAN+rVV10 single point, 4 runs (8 atoms, spin-polarised): from 10 s (432 k-points, light settings) to 15 s (576 k-points) on 16 vCPUs (AMD EPYC), summing to 49 s.", "r²SCAN+rVV10 single point (64 atoms, 72 k-points, spin-polarised): 5.4 min on 32 vCPUs (AMD EPYC).", "r²SCAN+rVV10 relaxation, 7 runs: from 5 s (4 atoms, 9×9×9 k-mesh, 3 steps) to 11 s (2 atoms, 13×13×13 k-mesh, spin-polarised, 5 steps) on 4 vCPUs, summing to 57 s.", "r²SCAN+rVV10 relaxation, 10 runs: from 9 s (2 atoms, 17×17×17 k-mesh, spin-polarised, 5 steps) to 11 min (64 atoms, 36 k-points, spin-polarised, 7 steps) on 16 vCPUs (AMD EPYC), summing to 14 min.", "r²SCAN+rVV10 single point with band energies, 2 runs (2 atoms, 6×6×6 k-mesh): 3 s (bands at 45 k-points) and 11 s (bands at 8 k-points) on 4 vCPUs (Intel Xeon).", "r²SCAN+rVV10 single point with band energies (8 atoms, 588 k-points, bands at 149 k-points, spin-polarised): 22 s on 16 vCPUs (AMD EPYC).", "The learned potential PET-MAD, first guess at the structure, which DFT may not use (2 atoms): 23 s on 4 vCPUs (AMD EPYC).", "r²SCAN+rVV10 relaxation, 8 runs: from 10 s (4 atoms, 9×9×9 k-mesh, 3 steps) to 17 min (8 atoms, 256 k-points, spin-polarised, 21 steps) on 16 vCPUs (AMD EPYC), summing to 32 min.", "r²SCAN+rVV10 single point, 2 runs (spin-polarised): 31 s (4 atoms, 2,916 k-points) and 56 s (8 atoms, 675 k-points) on 16 vCPUs (AMD EPYC).", "The learned potential PET-OMat, relaxations of the shaken end members, with the choice of their supercell (64 atoms): 3.1 min on 4 vCPUs (AMD EPYC).", "icet and the learned potential PET-OMat, search for a special quasirandom structure, and its relaxation to start DFT from (64 atoms): 61 s on 4 vCPUs (AMD EPYC).", "Together these used 16 vCPU-hours.", "Its runs, timed or not, include those on its pure end members."]}}